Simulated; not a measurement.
{"formula": "Al8C3N4", "space_group": "R-3m", "property": "electron–phonon coupling and superconductivity", "method": {"name": "Harmonic phonons and their coupling to the electrons by linear response in r²SCAN, without spin–orbit coupling, and then the isotropic Eliashberg equations, with an assumed μ* of 0.13, the conventional value (arXiv:cond-mat/9604124), which we take at the phonons' root mean square energy", "program": "dft", "known_error": "In our tests on 39 superconductors it gave 0.3 to 5.5 times the measured transition temperature, and typically 1.3 times, on 20 its λ was typically 1.5 times the value inferred from experiment, and a few metals that hardly superconduct, or don't, got transitions of up to 12 K."}, "notes": ["The mesh of phonons stands for a supercell 13 Å wide. The electrons' smearing of 0.4 eV, with which the phonons were calculated, can hide a weak charge-density wave. For the sums over the Fermi surface, the phonons and their coupling were interpolated onto a much denser mesh.", "A transition temperature of zero means that none was found down to 0.1 K."], "caution": "Some of these results are doubtful; see the notes after them.", "structure": {"cell": {"a": 3.213, "c": 55.348}, "sites": [["Al", "6c", 0, 0, 0.0627], ["Al", "6c", 0, 0, 0.1501], ["Al", "6c", 0, 0, 0.2252], ["Al", "6c", 0, 0, 0.3158], ["C", "3a", 0, 0, 0], ["C", "6c", 0, 0, 0.1901], ["N", "6c", 0, 0, 0.0958], ["N", "6c", 0, 0, 0.2826]], "relaxed_in": "r²SCAN", "starting_structure": "a measured one from the Crystallography Open Database"}, "values": {"electron_phonon_coupling_lambda": 0.25, "lambda_by_the_element_that_moves": {"Al": 0.16, "C": 0.05, "N": 0.04}, "three_lowest_branches_share_of_lambda_percent": 12, "most_strongly_coupled_share_of_the_zone_that_gives_half_of_lambda_percent": 21, "superconducting_temperature_K": 0.0, "superconducting_temperature_at_other_mu_star_K": {"0.10": 0, "0.16": 0}, "superconducting_temperature_anisotropic_K": 7.2, "sommerfeld_coefficient_with_phonon_enhancement_mJ_per_K2_per_mol_of_formula_units": 4.0, "states_of_both_spins_at_fermi_level_per_eV_per_atom": 0.09, "plasma_energy_eV": 1.9, "root_mean_square_fermi_speed_1e6_m_per_s": 0.41, "coupling_weighted_logarithmic_mean_phonon_energy_meV": 43, "coupling_weighted_root_mean_square_phonon_energy_meV": 58, "lambda_times_mean_square_phonon_energy_meV2": 840, "phonon_energy_below_which_half_of_lambda_lies_meV": 48, "highest_phonon_energy_meV": 110}, "ground_state": {"method": "r²SCAN", "program": "dft", "energy_above_hull_meV_per_atom": 116, "magnetic_order": "none"}, "notes_on_the_results": {"notes": ["The anisotropic transition temperature is from equations that let the gap vary over the Fermi surface, and follow the density of states away from the Fermi level. Its large difference from the isotropic one may rest on the coupling between a few states, which the mesh may not resolve.", "With an eighth of the points on the mesh for the Fermi surface, λ comes out 2% lower. The full mesh's density of states is within 3% of the converged one. The phonons' own mesh wasn't refined. At q = (0, 0, 1.5) and q = (0.5, 0, 0.5) in the reciprocal axes of the cell that is given, where a distortion would double the primitive cell, the phonons are merely interpolated, so an instability there could be missed."]}, "run_times": {"this_property": ["r²SCAN single point (15 atoms, 49 k-points): 7 s on 4 vCPUs (AMD EPYC).", "r²SCAN single point (15 atoms, 625 k-points): 7 s on 16 vCPUs (AMD EPYC).", "r²SCAN relaxation (15 atoms, 289 k-points, 4 steps): 7 s on 16 vCPUs (AMD EPYC).", "r²SCAN DFPT electron–phonon coupling with its ground state, Boltzmann resistivity and Eliashberg equations (15 atoms, 432 k-points, 16-point q-mesh, 8,192-point fine k- and q-mesh): 2.9 h on 60 vCPUs (Intel Xeon).", "Together these used 175 vCPU-hours."]}}